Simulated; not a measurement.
{"formula": "CaNi5Ga2", "space_group": "Immm", "property": "optical response and colour of a metal", "method": {"name": "r²SCAN", "program": "dft", "known_error": "In our tests on 21 metals, its reflectance near 633 nm missed the measured one by 4 percentage points in the median, but by 19 to 28 in copper, TiN and AuAl₂, and in an earlier test by 38 in VN."}, "notes": ["The spectrum is that of independent particles, without local fields or spin–orbit coupling. The free electrons' damping isn't calculated, but taken as 0.1 eV. The transitions between bands are smeared by 0.1 eV, and their lifetimes, which would smooth peaks and dips, are left out.", "A reflectance is a flat surface's at normal incidence, and the colour is that of its mirror reflection in daylight. They and ε are means over polarisations. The film is free-standing and has that mean ε, and the sunlight is AM1.5G. The sphere is far smaller than the wavelength, and a value for a range is a mean over photon energy.", "The lowest plasmon is taken as the first energy at which ε₁ rises through zero with an ε₂ under 2, or under 5 if that zero is sharp. The strongest peak of energy loss can lie far higher. Over 8 eV ε₁ often grazes zero, so the plasmon can be many eV wide, and another zero could have counted. Its energy hasn't been tested against measurement."], "values": {"unscreened_plasma_energy_of_free_electrons_eV": 4.0, "least_unscreened_plasma_energy_over_polarisations_eV": 2.88, "polarisation_of_plasmon_and_onset": "along b", "lowest_plasmon_eV": 13.62, "interband_onset_eV": null, "reflectance_percent": {"450 nm": 56, "550 nm": 62, "633 nm": 65, "650 nm": 65}, "permittivity_at_633_nm": {"ε1": -9.0, "ε2": 21}, "interband_ε2": {"0.5 eV": 40, "0.75 eV": 48, "1 eV": 45, "1.25 eV": 40, "1.5 eV": 33, "2 eV": 20, "3 eV": 9.4, "5 eV": 5.1}, "plasmonic_quality_−ε1/ε2_at_633_nm": 0.43, "colour_CIELAB": {"L*": 83, "a*": 0, "b*": 6, "C*": 6}, "sunlight_absorbed_by_an_opaque_piece_percent": 36, "daylight_through_a_10_nm_film_percent": 25, "width_of_hyperbolic_range_eV": 0.0, "absorption_of_a_small_sphere_in_water_um2_per_um3": {"400 to 700 nm": 20, "700 to 1350 nm": 4.0}, "mean_interband_ε2_from_800_to_2500_nm": 43}, "structure": {"cell": {"a": 3.644, "b": 6.595, "c": 9.314}, "sites": [["Ca", "2a", 0, 0, 0], ["Ni", "2d", 0.5, 0, 0.5], ["Ni", "8l", 0, 0.1845, 0.3629], ["Ga", "4j", 0.5, 0, 0.2533]], "relaxed_in": "r²SCAN", "starting_structure": "a calculated one from the Alexandria database"}, "ground_state": {"method": "r²SCAN", "program": "dft", "energy_above_hull_meV_per_atom": 122, "magnetic_order": "none"}, "notes_on_the_results": {"notes": ["The free electrons' plasma energy is 4.00 eV (4.0 along a, 4.8 along b and 2.9 along c). The plasmon is given for light polarised along b, where the crystal conducts best. That polarisation's ε₁ first rises through zero at 6.61 eV, but with an ε₂ of 4.0 that is too damped to count as a plasmon. With such a loss a zero counts only if its width is under a fifth of its energy, and this one's width is 2.80 eV. The lowest zero that is sharp, or has little loss, is the plasmon at 13.62 eV.", "Up to 8 eV, the mean ε₂ of the transitions between bands has a local peak of 51 at 0.7 eV. For light polarised along b, the ε₂ of the transitions between bands is already over 1 at 0.3 eV, the lowest energy that is looked at, so no onset is given. A clear window, in which it stays under 1 just above the plasmon, is looked for only where the plasmon lies under 5 eV.", "At 633 nm, depending on the polarisation, it reflects 63% along a, 69% along b and 62% along c, a contrast of 7 points.", "The absorption of a small sphere of it in water has no strong, clear peak between 0.5 and 5 eV, but rises to 89 μm² per μm³ by 5 eV. The sphere's plasmon needs ε₁ near −3.5 and a small ε₂.", "From 6.62 eV to 7.65 eV, ε₁ is negative for one polarisation and positive for another, and that is the widest of several such stretches. But to count as hyperbolic it has to be larger in size than ε₂ in both, and no such range is 0.05 eV wide. Within that stretch it comes nearest at 7.48 eV, where ε is −0.38 + 3.4i along a, −1.1 + 3.8i along b and 0.43 + 4.0i along c."]}, "run_times": {"this_property": ["r²SCAN single point with independent-particle optics (8 atoms, 540 k-points, 270-point k-mesh for the optics, 130 bands, k·p interpolation between the k-points): 2.0 min on 4 vCPUs (Intel Xeon)."]}}